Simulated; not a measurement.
{"formula": "W2FeB2", "space_group": "Immm", "property": "Bader charges", "method": {"name": "r²SCAN, with Bader's analysis of the density", "program": "our DFT code", "known_error": "In our tests on over 100 crystals, our DFT code's and VASP's mean charges of an element differed by 0.01 e in the median, and by about 0.3 e at most, in perchlorates, where our DFT code's match a calculation with all the electrons."}, "notes": ["A Bader charge is not an oxidation state: in a salt it's usually smaller, and in an alloy it also counts how the atoms share the space.", "Our own script averages the atoms' charges, and gives any maximum of the density on a bond between two like atoms of a non-metal or metalloid to those atoms.", "Electrons between the atoms, as in an electride, count as an atom's unless the density has a maximum there.", "The values leave out spin–orbit coupling.", "The remaining notes are on the crystal's structure and ground state.", "A real form can lie above another if it is made at high pressure or temperature. DFT can also misrank two forms, as r²SCAN puts rutile above anatase, and hcp Co above bcc.", "r²SCAN puts the magnetic metals Cr, Fe and Co too low in energy beside many of their compounds, so one that has been made can seem unstable, most of all where that element is among its competing phases.", "r²SCAN can give a metal moments that are too large, or that the real one lacks, and can choose the wrong order."], "caution": "The crystal's structure or ground state is in some doubt; see the notes after the results.", "values": {"mean_charges_e": {"W": 0.84, "Fe": 0.04, "B": -0.86}, "mean_basin_volumes_Å3": {"W": 12.9, "Fe": 9.6, "B": 8.1}}, "structure": {"cell": {"a": 3.12, "b": 4.64, "c": 7.143}, "sites": [["W", "4i", 0, 0, 0.2967], ["Fe", "2b", 0, 0.5, 0.5], ["B", "4g", 0, 0.3027, 0]], "relaxed_in": "r²SCAN", "starting_structure": "a calculated one from the Materials Project"}, "ground_state": {"method": "r²SCAN", "program": "our DFT code", "energy_above_hull_meV_per_atom": 16, "magnetic_order": "antiferromagnetic", "kind_of_order_is_decided_in_this_method": false}, "notes_on_the_results": {"notes": ["The remaining notes are on the crystal's structure and ground state.", "The crystal lies 16 meV per atom above another structure of this formula, one from the Materials Project in space group P4/mbm.", "The magnetic order is undecided, since the lowest states are too close to rank with confidence.", "In its magnetic order, a distortion strains the crystal by up to 0.3%, which is averaged out in the structure that is given."]}, "run_times": {"this_property": ["Our DFT code, r²SCAN single point with Bader charges (10 atoms, 1,024 k-points, spin-polarised): 33 s on 16 vCPUs (AMD EPYC)."]}}